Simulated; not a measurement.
{"formula": "Yb3Ga5O12", "space_group": "Ia-3d", "property": "a calculation that gave no result", "of": {"calculation": "harmonic phonons", "settings": {"functional": "r2SCAN", "listed": true}}, "method": {"name": "harmonic phonons, for the crystal as relaxed in r²SCAN", "program": "dft"}, "notes": ["The remaining notes are on the crystal's structure and ground state.", "r²SCAN binds trivalent Yb too weakly, by about 0.6 eV for each Yb atom beyond its usual error, and divalent YbCl₂ by 0.4, in our tests against measurement. It also puts Yb's filled 4f levels too high, which narrows the gap of a compound of divalent Yb or closes it.", "Beside the open 4f shell of trivalent Ce, Eu or Yb, the gap in r²SCAN usually opens at the 4f levels, and was 4 to 8 times too narrow in our tests on five oxides.", "With spin–orbit coupling a gap in r²SCAN is usually too narrow, so it needn't be nearer the real one than the gap without.", "r²SCAN can choose the wrong magnetic order, or give one to a crystal that really has none."], "caution": "The crystal's structure or ground state is in some doubt; see the notes after the results.", "structure": {"cell": {"a": 12.192}, "sites": [["Yb", "24c", 0.125, 0, 0.25], ["Ga", "16a", 0, 0, 0], ["Ga", "24d", 0.375, 0, 0.25], ["O", "96h", 0.0269, 0.0567, 0.6503]], "relaxed_in": "r²SCAN", "starting_structure": "a calculated one from the Materials Project"}, "ground_state": {"method": "r²SCAN", "program": "dft", "energy_above_hull_meV_per_atom": 0, "magnetic_order": "antiferromagnetic", "kind_of_order_is_decided_in_this_method": false}, "notes_on_the_results": {"notes": ["No spectrum is given, since one of its calculations didn't finish.", "The remaining notes are on the crystal's structure and ground state.", "The magnetic order is undecided, since the lowest states are too close to rank with confidence.", "The gap depends on the order: in r²SCAN and on the same k-points, another state, with a net moment of 1.0 μB per formula unit, has a gap that is 0.05 eV narrower.", "The ground state's band edges weren't searched for again with spin–orbit coupling, so its gap with that may be too wide."]}, "run_times": {"this_calculation": ["r²SCAN single point, 31 runs (80 atoms, 32 k-points, spin-polarised): 10 min to 1.8 h each on 16 vCPUs, summing to 31 h.", "r²SCAN single point, 4 runs (160 atoms, 16 k-points, spin-polarised): 73 min to 2.3 h each on 32 vCPUs, summing to 6.6 h.", "r²SCAN single point, with its SCF unconverged, 52 runs (80 atoms, 32 k-points, spin-polarised): 42 min to 3.9 h each on 16 vCPUs, summing to 82 h.", "r²SCAN single point, with its SCF unconverged, 18 runs (160 atoms, 16 k-points, spin-polarised): 76 min to 3.7 h each on 32 vCPUs, summing to 46 h.", "r²SCAN single point, unfinished (160 atoms, 16 k-points, spin-polarised): 5.0 h on 32 vCPUs (Intel Xeon).", "Together these used 3633 vCPU-hours."]}}